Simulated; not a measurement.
{"formula": "BAs", "space_group": "F-43m", "property": "pair of antisites", "of": {"defect": "As and B on each other's sites", "charge": 0}, "method": {"name": "r²SCAN supercell, relaxed in a fixed cell", "program": "dft", "known_error": "It wasn't checked against measurement; in seven tests a larger cell changed it by up to 0.34 eV, and may change it by more where the two atoms aren't neighbours or leave their sites."}, "notes": ["Two nearby atoms of unlike elements, from among As and B, were exchanged in a supercell of 60 atoms that repeats every 10.1 Å, and all atoms were relaxed in the fixed cell.", "Only the neutral defect was calculated, though in a crystal with a gap a charged one may cost less.", "The remaining notes are on the crystal's structure and ground state.", "The gap in r²SCAN is typically 20 to 30% too narrow, by our tests."], "structure": {"cell": {"a": 4.784}, "sites": [["B", "4a", 0, 0, 0], ["As", "4c", 0.25, 0.25, 0.25]], "relaxed_in": "r²SCAN", "starting_structure": "a measured one from the Crystallography Open Database"}, "values": {"energy_to_exchange_two_nearby_atoms_eV": 2.14}, "ground_state": {"method": "r²SCAN", "program": "dft", "energy_above_hull_meV_per_atom": 19, "magnetic_order": "none"}, "notes_on_the_results": {"notes": ["The pair is As–B (2.07 Å), whose exchange takes 2.14 eV.", "The mean distance to the atoms that were nearest to each site goes from 2.07 to 1.86 Å with B on As's site and from 2.07 to 2.30 Å with As on B's site.", "The crystal's gap in r²SCAN is 1.38 eV, and the swap leaves no level deep in it, and no free electrons or holes.", "A learned potential (PET-OMat) gave DFT its first guess, and found no other low minimum by pushing the atoms around this pair, leaving aside any in which it goes back."]}, "run_times": {"this_property": ["The learned potential PET-OMat, relaxations of a supercell with an antisite pair (60 atoms, 1 defect position): 22 s on 16 vCPUs (AMD EPYC).", "r²SCAN relaxation in a fixed cell, 2 runs (60 atoms, 8 k-points): 1.9 min (5 steps) and 2.9 min (4 steps) on 16 vCPUs (Intel Xeon).", "r²SCAN single point, 3 runs (60 atoms): from 27 s (3×3×3 k-mesh) to 94 s (8 k-points, spin-polarised) on 16 vCPUs, summing to 3.4 min.", "r²SCAN single point, 2 runs (2 atoms): 2 s (240 k-points) and 3 s (810 k-points) on 4 vCPUs (AMD EPYC).", "Together these used 2.3 vCPU-hours.", "Its runs, timed or not, include those on the perfect crystal."]}}